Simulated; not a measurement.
{"formula": "Sn", "space_group": "Fm-3m", "property": "dilute substitutional solute", "of": {"solute": "Cu"}, "method": {"name": "r²SCAN supercell, relaxed in a fixed cell and corrected for its strain", "program": "dft", "known_error": "In pure non-magnetic metals, plain r²SCAN missed 22 measured heats of solution by 0.13 eV on average and up to 0.5, 32 changes of volume by 0.6 Å³ and up to 3.8, with transition metals' the worst, and 18 bindings with a vacancy by 0.07 eV and up to 0.2, and all three heats at saturation were 0.3 to 0.7 eV too high."}, "notes": ["One atom of Cu took the place of one of Sn in a supercell of 48 atoms that repeats every 11.7 Å, and the atoms were relaxed in the fixed cell.", "The values leave out spin–orbit coupling.", "The remaining notes are on the crystal's structure and ground state.", "r²SCAN puts grey tin, the reference for Sn, about 0.1 eV per atom too far below white tin, the metal (against the real difference in Mehl et al., arXiv:2010.07168). So a metal's formation energy can be about 0.1 eV too high for each Sn atom, as our fit to measured intermetallics also finds, with a wide scatter. That changes its energy above the hull only where elemental Sn is a competing phase."], "caution": "The crystal's structure or ground state is in some doubt; see the notes after the results.", "values": {"heat_of_solution_from_its_element_eV": null, "heat_of_solution_at_saturation_eV": null, "change_of_volume_Å3_per_solute_atom": null, "strongest_binding_with_a_neighbouring_vacancy_eV": null}, "structure": {"cell": {"a": 4.781}, "sites": [["Sn", "4a", 0, 0, 0]], "relaxed_in": "r²SCAN", "starting_structure": "a calculated one from the Materials Project"}, "ground_state": {"method": "r²SCAN", "program": "dft", "energy_above_hull_meV_per_atom": 246, "magnetic_order": "none"}, "notes_on_the_results": {"notes": ["With the Cu on Sn, a check fails. Of the 29 atoms over 5.9 Å away, it moves 26 by more than the 0.5 Å that is allowed. The largest such move is Sn's 1.67 Å, so the supercell may be too small for it, or the crystal unstable. The crystal itself has a lower form, into which the defect lets it relax. With the atom put back, the supercell of 48 atoms relaxes to 29 meV per atom under the crystal, or 1.39 eV in all. There Sn has moved furthest, by 2.06 Å, and to within 0.1 Å the space group is P1. With a lone vacancy of Sn, a check fails. Of the 29 atoms over 5.9 Å away, it moves 25 by more than the 0.5 Å that is allowed. The largest such move is Sn's 1.72 Å, so the supercell may be too small for it, or the crystal unstable. The crystal itself has a lower form, into which the defect lets it relax. With the atom put back, the supercell of 48 atoms relaxes to 31 meV per atom under the crystal, or 1.49 eV in all. There Sn has moved furthest, by 2.22 Å, and to within 0.1 Å the space group is P1. So the numbers below are only as calculated, and none counts as a value.", "Its heat of solution is −0.08 eV, counted from fcc Cu (space group Fm-3m), so dissolving it gives off heat. None of the compounds of Cu that were calculated would form first, so the heat at saturation is the same. The host lies 246 meV per atom above the reference form of its element. The replaced atom is counted as joining the host itself, but the solute's chemical potential at saturation is the one beside that form, so where a compound sets it, that heat is lower than it would be beside the host. The heat at saturation isn't settled for this form of the host, and is only for information.", "Relaxing moves the nearest atoms: 12 Sn by between 1.64 Å inwards and 1.76 Å outwards. That counts only the distance from the site, and the whole move is up to 2.48 Å. The Cu ends 1.16 Å off the site, and as nearest neighbours has 7 Sn at 2.66 to 2.89 Å. By the cell's stress and the host's bulk modulus, each atom of Cu would shrink the crystal by 14.6 Å³, or 53% of a mean atom's volume. For the fixed cell's strain, 0.02 eV has been taken off its energy there. The solute is set against the supercell relaxed without it, which lies 1.39 eV under the undistorted crystal. The Cu has next to no moment.", "Its binding energy with a vacancy of Sn at 3.38 Å is 0.15 eV, so they attract. There the Cu moves 1.89 Å away from the empty site. That is counted from the solute and the vacancy in cells of their own, with every cell corrected for its strain. Each cell is also set against the host as that relaxes once the cell's defects are undone. Against the undistorted host, the binding of 0.15 eV would be −1.07 eV.", "No site between the atoms was calculated. Each cell was relaxed again after the Cu, or a lone vacancy's neighbour, had been pushed 0.3 Å off its place, so that no symmetry could hold it. That lowered the cell's energy by 2.05 eV for the lone Cu and 1.43 eV for the lone vacancy of Sn, and the results above are for those forms. A lower form may still have been missed. Zero-point motion and the entropy of vibrations are left out.", "The remaining notes are on the crystal's structure and ground state.", "The crystal's relaxation began in space group Immm with 1 atom in the primitive cell, and ended within 0.03 Å of the higher symmetry of space group Fm-3m.", "Started from a learned potential's guess instead, DFT relaxes the crystal into another form, with space group I4/mmm and 27.22 Å³ per atom, which is 16 meV per atom lower.", "Another structure of this formula, a measured one (COD 9008568) in space group Fd-3m, lies 246 meV per atom below the crystal."]}, "run_times": {"this_property": ["Choice of a supercell: 3 s on 16 vCPUs (AMD EPYC).", "r²SCAN single point, 3 runs (1 atom, 6,000 k-points): 10 to 14 s each on 4 vCPUs (AMD EPYC), summing to 35 s.", "r²SCAN single point, 11 runs: from 33 s (48 atoms, 16 k-points, spin-polarised) to 6.8 min (48 atoms, 5×5×5 k-mesh) on 16 vCPUs, summing to 30 min.", "r²SCAN relaxation in a fixed cell, 11 runs (16 k-points): from 43 s (48 atoms, 8 steps) to 6.6 min (48 atoms, 29 steps) on 16 vCPUs (AMD EPYC), summing to 37 min.", "Together these used 18 vCPU-hours.", "Its runs, timed or not, include those on the perfect crystal, but not any shared ones behind its elements' energies and its competing phases."]}}